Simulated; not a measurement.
{"formula": "LaAgCu2F8", "space_group": "I-4", "property": "a calculation that gave no result", "of": {"calculation": "magnetocrystalline anisotropy", "settings": {"functional": "r2SCAN", "self-consistent": true}}, "method": {"name": "magnetocrystalline anisotropy, for the crystal as relaxed in r²SCAN+U (U = 3 eV on Cu)", "program": "dft"}, "notes": ["The remaining notes are on the crystal's structure and ground state.", "In our tests on five chlorides and bromides, the gap in r²SCAN with a U was up to 1.5 eV too narrow. We have tested no fluoride, whose gap may be several eV too narrow.", "r²SCAN+U can choose the wrong magnetic order, or give one to a crystal that really has none.", "Where Cu is beyond divalent, the gap and the moments can be false: r²SCAN with a U gave both to LaCuO₃, whose films are paramagnetic metals (Wang et al., arXiv:2504.07369, 2025)."], "caution": "The crystal's structure or ground state is in some doubt; see the notes after the results.", "structure": {"cell": {"a": 5.682, "c": 10.367}, "sites": [["Ag", "2a", 0, 0, 0], ["La", "2c", 0, 0.5, 0.25], ["Cu", "2b", 0, 0, 0.5], ["Cu", "2d", 0, 0.5, 0.75], ["F", "8g", 0.1205, 0.2949, 0.4482], ["F", "8g", 0.1437, 0.7882, 0.795]], "relaxed_in": "r²SCAN+U (U = 3 eV on Cu)", "starting_structure": "a calculated one from the Alexandria database"}, "ground_state": {"method": "r²SCAN+U", "program": "dft", "energy_above_hull_meV_per_atom": 93, "magnetic_order": "ferromagnetic", "kind_of_order_is_decided_in_this_method": false}, "notes_on_the_results": {"notes": ["The anisotropy is not settled, since letting the spins cant changes it by more than their canting explains, as where the runs fill the orbitals in different ways. The finest k-mesh has 64 points, with a smearing of 0.05 eV.", "The remaining notes are on the crystal's structure and ground state.", "The magnetic order is undecided, since the lowest states are too close to rank with confidence.", "The gap depends on the order: in r²SCAN+U and on the same k-points, another state, with opposed spins and no net moment, has a gap that is 0.06 eV wider."]}, "run_times": {"this_calculation": ["r²SCAN single point with force-theorem magnetic anisotropy, stopped by an error (12 atoms, 4×4×4 k-mesh, spin-polarised): 23 s on 16 vCPUs (AMD EPYC).", "r²SCAN single point (12 atoms, 4×4×4 k-mesh, spin-polarised): 35 s on 4 vCPUs (AMD EPYC).", "pymatgen, Ewald sums of magnetic dipoles: 1 s on 4 vCPUs (AMD EPYC).", "r²SCAN+SOC single point, 4 runs (12 atoms, 4×4×4 k-mesh): 93 s to 6.7 min each on 4 vCPUs (AMD EPYC), summing to 16 min.", "Together these used 74 vCPU-minutes."]}}